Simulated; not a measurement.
{"formula": "Li2ZrF6", "space_group": "P-31m", "property": "relaxed structure and ground state", "method": {"name": "r²SCAN+D4", "program": "dft", "in_general": "The crystal is relaxed with density functional theory in a plane-wave PAW code, using r²SCAN+D4, with spin. That is r²SCAN, a meta-GGA functional, with the D4 correction for dispersion forces. DFT starts from a learned potential's guess (PET-MAD or PET-OMat) where that lies near the starting structure, and from the starting structure too where the guess goes far. A few collinear magnetic orders are tried wherever a moment survives, and the relaxation keeps the starting symmetry unless such an order lowers it. All this is at 0 K, for perfectly ordered crystals, without zero-point energy, spin–orbit coupling or a Hubbard U. D4 adds an attraction between pairs of atoms, whose strength goes by their elements, their numbers of neighbours and their estimated charges, and a term for triples. For many elements the pairs' strength can change abruptly with the number of neighbours, which put steps of up to 40 meV per atom in the energies of their measured crystals as we scaled the cells. Such steps turned up with Be, Na, Mg, K, Ca, Cr, Mn, Fe, Co, Ni, Rb, Sr, Tc, Ru, Pd, In, Sn, Cs, Ba, Eu, Re, Os, Tl and Pb, though seldom with some of them. Smaller ones, of up to about 7 meV per atom, also turned up with some of the other elements, most often Mo and W."}, "values": {"volume_Å3_per_atom": 10.87, "density_g_per_cm3": 3.72, "formation_energy_eV_per_atom": -3.713, "band_gap_eV": 7.5, "least_direct_gap_eV": 7.58, "magnetic_order": "none"}, "structure": {"cell": {"a": 4.938, "c": 4.633}, "sites": [["Li", "2c", "1/3", "2/3", 0], ["Zr", "1b", 0, 0, 0.5], ["F", "6k", 0.3311, 0, 0.2429]], "relaxed_in": "r²SCAN+D4", "starting_structure": "a measured one from the Crystallography Open Database", "before_relaxation": {"space_group": "P-31m", "cell": {"a": 4.973, "c": 4.658}, "sites": [["Li", "2c", "1/3", "2/3", 0], ["Zr", "1b", 0, 0, 0.5], ["F", "6k", 0.3276, 0, 0.245]]}}, "measured": ["Measured at an unlisted temperature: a = 4.973 Å and c = 4.658 Å (Brunton, Acta Crystallographica B 29, 2294, 1973; COD 2106851). The relaxed volume is 1.9% smaller. In the measured cell, the relaxed fractional coordinates put every atom within 0.02 Å of its measured place."], "notes_on_the_results": {"notes": ["Relaxed Li₂ZrF₆: space group P-31m, 9 atoms in the primitive cell, 10.87 Å³ per atom, 3.72 g/cm³", "Neighbours: Li has 6 F at 2.00 Å [LiF₆ octahedron]. Zr has 6 F at 2.02 Å [ZrF₆ octahedron]. F has 2 Li at 2.00 Å and 1 Zr at 2.02 Å. The shortest Li–Li distance is 2.85 Å and Li–Zr 3.67 Å.", "Formation energy: −3.713 eV per atom, from bcc Li (space group Im-3m), ω-Zr (space group P6/mmm; r²SCAN+D4 puts this form 13 meV per atom lower than hcp Zr) and F₂ molecules.", "Magnetism: no moments survive from a start with parallel spins.", "Band gap (r²SCAN+D4): 7.50 eV, indirect, from Γ to M. The least direct gap is 7.58 eV, at a point near k = (0.44, 0, 0). Here k is in the reciprocal axes of the conventional cell."]}, "run_times": {"this_calculation": ["r²SCAN+D4 single point, 2 runs (9 atoms): 3 s (5×5×5 k-mesh, spin-polarised) and 5 s (8×8×8 k-mesh) on 4 vCPUs (AMD EPYC).", "r²SCAN+D4 relaxation (9 atoms, 5×5×5 k-mesh, 6 steps): 5 s on 4 vCPUs (AMD EPYC).", "r²SCAN+D4 single point with band energies, 3 runs (9 atoms, 5×5×5 k-mesh): from 3 s (bands at 21 k-points) to 6 s (bands at 106 k-points) on 4 vCPUs (AMD EPYC), summing to 14 s.", "Together these used 1.8 vCPU-minutes."]}}